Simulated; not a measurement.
{"formula": "SrCu3Hf4O12", "space_group": "Im-3", "property": "band gap and magnetic moments under pressure", "method": {"name": "r²SCAN, from cells of slightly less and more volume with the shape and atoms relaxed, at 0 K", "program": "dft", "known_error": "In our tests of r²SCAN on nine mostly stiff crystals without moments, the gap's dE/d ln V was on average 1.0 eV from the measured one and its dE/dP 7 meV per GPa, though a soft crystal's error per GPa can be many times that, and those tests say nothing of a magnet's slopes."}, "notes": ["The slopes leave out spin–orbit coupling, which can change them.", "The remaining notes are on the crystal's structure and ground state.", "r²SCAN can choose the wrong magnetic order, or give one to a crystal that really has none."], "caution": "Some of these results are doubtful; see the notes after them.", "values": {"gap_slope_with_pressure_meV_per_GPa": 3.3, "gap_slope_with_log_volume_eV": -0.68, "least_direct_gap_slope_with_log_volume_eV": -0.55, "log_moment_slope_with_log_volume": 0.13, "hydrostatic_bulk_modulus_GPa": 209}, "structure": {"cell": {"a": 7.759}, "sites": [["Sr", "2a", 0, 0, 0], ["Cu", "6b", 0, 0.5, 0.5], ["Hf", "8c", 0.25, 0.25, 0.25], ["O", "24g", 0, 0.1703, 0.309]], "relaxed_in": "r²SCAN", "starting_structure": "a calculated one from the Alexandria database"}, "ground_state": {"method": "r²SCAN", "program": "dft", "energy_above_hull_meV_per_atom": 52, "band_gap_eV": 1.61, "band_gap_with_spin_orbit_eV": 1.6, "magnetic_order": "antiferromagnetic"}, "notes_on_the_results": {"notes": ["With 2% less and more volume (steps of 0.02 in ln V), and the shape and atoms relaxed, in the same magnetic order, the pressure changes by +4.36 and −4.00 GPa, which is a bulk modulus of 209 GPa.", "The r²SCAN gap changes by +12 meV when squeezed and by −15 meV when stretched, so dE/d ln V is −0.68 eV and dE/dP is 3.3 meV per GPa.", "The least direct gap changes by +9 meV when squeezed and by −13 meV when stretched, so its dE/d ln V is −0.55 eV and its dE/dP is 2.6 meV per GPa.", "The integral of the spin density's size, which is 0.16 μB per atom, changes by −0.25% when squeezed and by +0.25% when stretched, so d ln m/d ln V is 0.13.", "A slope of under 1 eV in the volume is within the method's error, so even its sign is unsure.", "The remaining notes are on the crystal's structure and ground state.", "Without a U, the gap in r²SCAN of a compound with moments on an open d shell can be several times too narrow."]}, "run_times": {"this_property": ["r²SCAN relaxation in a fixed cell, 3 runs (40 atoms, 5×5×5 k-mesh, spin-polarised): from 32 s (2 steps) to 43 s (4 steps) on 16 vCPUs (AMD EPYC), summing to 1.8 min.", "r²SCAN single point with band energies, 3 runs (40 atoms, 5×5×5 k-mesh, bands at 20 k-points, spin-polarised): 27 to 33 s each on 16 vCPUs (AMD EPYC), summing to 87 s.", "Together these used 52 vCPU-minutes."]}}